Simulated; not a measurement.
{"fragment": "cyclo[C(CHC)CCCHCH]", "formula": "C7H3", "face": "RuAl(100)", "about": "Part of a network of reactions for the thermal atomic layer deposition of RuAl on itself. The slab was cut from the crystal at rev-vdW-DF2's lattice (a = 2.993 Å), and is 8.8 Å thick, with its lowest 57% of atoms held and Al outermost. In rev-vdW-DF2 it had the lowest surface energy of 8 endings of 5 low-index faces that aren't polar, each in its smallest cell, at chemical potentials midway between those of the film's equilibria with its two neighbouring solids. In rev-vdW-DF2's tests of this slab with Cl, CO and an adatom, a finer k-mesh than the energies' moved an energy of adsorption by up to 0.02 eV (0.9%), a wider cell (where the site was the same) by 0.02 eV (0.9%), and more held layers by 0.02 eV (1.2%), where the percentages are of those energies' mean size.", "method": "Plane-wave PAW DFT. rev-vdW-DF2 made the structures and vibrations, from starts that learned potentials proposed, and r²SCAN+rVV10, optB88-vdW and RPBE are single points on those structures. optB88-vdW is close kin to rev-vdW-DF2, so their agreement shows little, and RPBE has no dispersion, so it binds large fragments too weakly. A star marks what is adsorbed. Each fragment is alone in its cell on a clean face, where a film that grows is crowded and rough. Energies are electronic, with no zero-point energy unless they say so. The slab is Al48Ru36, with its lowest 48 atoms held, in a cell of 1.07 nm² by 27.5 Å, with a dipole correction. Its k-mesh is 2×2 shifted for structures and 3×3 for energies, which are extrapolated from a Gaussian smearing of 0.2 eV. Each energy had a search for lower electronic states. rev-vdW-DF2's also tested for a magnet, and the other methods have spin only where it found one. Free molecules and solids were relaxed in rev-vdW-DF2 too, in cells and meshes of their own, and each method has one cutoff for them and the slab. Atoms count as bonded within 1.22 times the sum of their covalent radii plus 0.1 Å, and hollows of different stacking aren't told apart. Wavenumbers are with the slab held still, so by the reduced mass the stretch of a bond to one of its atoms is too low, by up to about half where that atom is much the lighter.", "search": "The learned potential PET-MAD relaxed 112 starts, which were made by docking it at random sites. It then tried 96 changes to the lowest. Another learned potential relaxed 144 more starts. DFT relaxed 4 of the proposed structures.", "known_errors": ["Against 9 binding energies of H, O and small molecules on Ru, Rh and Ir, derived from measurements, the mean absolute error was 0.33 eV (29% of the mean size) in rev-vdW-DF2, 0.49 (43%) in r²SCAN+rVV10, 0.33 (29%) in optB88-vdW and 0.29 (25%) in RPBE. In rev-vdW-DF2, all of them were too strong. RPBE's error is mostly that of NH₃ and two alkanes, which it binds too weakly or not at all. In rev-vdW-DF2, 7 differences between them of over 0.2 eV (0.61 on average) were 25% off, and 100% had the right sign. So rev-vdW-DF2 missed our pass mark (0.2 eV and 25%, with differences under 50% off and 85% right in sign). Trends between faces are barely tested. No measured case had a halogen, a precursor or a large ligand, or was on Mo or a compound.", "A random 75 early fragments were searched again, about three times as hard and from another seed. In rev-vdW-DF2 that found a state over 0.1 eV lower (3% of a mean formation energy) in 6 of them, by at most 0.8 eV. The larger ones among them had had about 50 to 65 starts on PET-MAD, where later ones have 112."], "first_starts_that_became_something_else_on_PET-MAD": {"cyclo[C(CC)CCCHCH]* + H*": 3, "cyclo[C(CHC)CCCHC]* + H*": 1}, "formation_energy_eV": {"reaction": "7 CH4(g) → cyclo[C(CHC)CCCHCH]* + 12.5 H2(g)", "rev-vdW-DF2": 9.32, "r²SCAN+rVV10": 10.6, "optB88-vdW": 9.24, "RPBE": 11.28, "range": "2.04 eV, 20% of their mean size (1.36 eV without RPBE)", "signs": "agree"}, "in_rev-vdW-DF2": {"bonded": "C to 2 Al and 1 Ru; C to 1 Al (×2); C to 2 Al (×2)", "bonds_to_the_slab_Å": {"C1–Al(s)": [2.0, 2.06], "C1–Ru(s)": [2.34], "C4–Al(s)": [2.2], "C5–Al(s)": [1.94, 2.44], "C6–Al(s)": [1.99, 2.4], "C7–Al(s)": [2.46]}, "own_bonds_Å": {"C1–C2": 1.39, "C2–C4": 1.46, "C4–C5": 1.47, "C5–C6": 1.43, "C6–C7": 1.45, "C4–C9": 1.43, "C7–C9": 1.41}, "bader_charge_e": -3.55, "bader_charges_e": {"C1": -1.37, "C2": -0.05, "C4": -0.36, "C5": -0.78, "C6": -0.79, "C7": -0.24, "C9": -0.05}, "work_function_eV": {"clean": 3.36, "with_it": 3.61}, "d_band_centre_of_the_bonded_atoms_when_clean_eV": -1.24, "largest_move_of_a_slab_atom_Å": 0.18, "wavenumbers_cm-1": "122 172 206 229 254 291 302 353 428 570 580 599 697 753 796 845 857 970 1032 1076 1157 1204 1227 1239 1327 1377 1395 2972 3063 3094", "poses_and_their_eV_above_it_on_the_structures_mesh": [["C to 2 Al and 1 Ru; C to 1 Al (×2); C to 2 Al (×2)", 0.0], ["C to 2 Al and 1 Ru; C to 1 Al (×3); C to 2 Al (×2)", 0.03], ["C to 2 Al and 1 Ru; C to 4 Al and 1 Ru; C to 2 Al", 0.23]], "structure_Å": "C1 0.00 0.00 1.04; C2 0.88 0.01 2.11; H3 0.59 0.48 3.07; C4 2.17 -0.67 2.04; C5 2.17 -1.91 1.24; C6 3.38 -2.62 1.50; C7 4.16 -1.77 2.39; H8 5.12 -2.04 2.84; C9 3.40 -0.65 2.76; H10 3.71 0.12 3.46; Ru(s) 0.39 -0.27 -1.26; Al(s) -1.69 -0.59 0.14; Al(s) -0.08 1.81 0.06; Al(s) 2.48 0.20 0.04; Al(s) 0.70 -2.41 0.07; Al(s) 4.98 -1.53 0.08; Al(s) 3.38 -4.07 0.14"}, "run_times": ["a search for a fragment's poses with the learned potential PET-MAD (94 atoms): 740 s on 16 vCPUs (AMD EPYC).", "relaxations with a learned potential, and not DFT (94 atoms): 20 s on one shared H100.", "rev-vdW-DF2 relaxation of a slab, 5 runs (84 to 94 atoms): 28 to 152 s each on 16 vCPUs (AMD EPYC).", "rev-vdW-DF2 single point on a slab, with a search for lower electronic states, 4 runs (84 to 94 atoms): 16 to 358 s each on 16 vCPUs (AMD EPYC).", "r²SCAN+rVV10 single point on a slab, with a search for lower electronic states, 2 runs (84 to 94 atoms): 105 to 205 s each on 16 vCPUs (AMD EPYC).", "optB88-vdW single point on a slab, with a search for lower electronic states, 2 runs (84 to 94 atoms): 30 to 75 s each on 16 vCPUs (AMD EPYC).", "RPBE single point on a slab, with a search for lower electronic states, 2 runs (84 to 94 atoms): 25 to 50 s each on 16 vCPUs (AMD EPYC).", "rev-vdW-DF2 force constants of an adsorbate by finite differences in the DFT code, 2 runs (94 atoms): 558 to 567 s each on 16 vCPUs (AMD EPYC)."]}